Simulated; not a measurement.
{"formula": "LaYGa2Al2", "space_group": "P-3m1", "property": "plasma frequency and Fermi velocity", "method": {"name": "r²SCAN", "program": "The DFT code and BoltzTraP2 26.3.1", "known_error": "In our tests on 28 metals, its plasma frequencies missed the measured ones by 13% in the median and were mostly too high, most of all in the magnets Fe and FeSn, at 1.7 and 2.6 times the measured."}, "notes": ["BoltzTraP2 interpolated the bands from 449 irreducible k-points. The sums over the Fermi surface are at 300 K, without spin–orbit coupling. The plasma frequency is Drude's, unscreened. All electrons are taken to have one mean free path λ, which isn't calculated. Correlations that make electrons heavier are left out."], "structure": {"cell": {"a": 4.298, "c": 8.64}, "sites": [["La", "1a", 0, 0, 0], ["Y", "1b", 0, 0, 0.5], ["Ga", "2d", "1/3", "2/3", 0.2651], ["Al", "2d", "1/3", "2/3", 0.7388]], "relaxed_in": "r²SCAN", "starting_structure": "a calculated one from the Alexandria database"}, "values": {"plasma_frequency_eV": 4.0, "rms_fermi_velocity_1e5_m_per_s": 5.54, "resistivity_times_mean_free_path_1e-16_ohm_m2": 17.6, "lowest_plasma_frequency_eV": 3.39, "highest_plasma_frequency_eV": 4.27, "resistivity_times_mean_free_path_along_best_axis_1e-16_ohm_m2": 15.9, "resistivity_times_mean_free_path_along_worst_axis_1e-16_ohm_m2": 22.4}, "ground_state": {"method": "r²SCAN", "program": "dft", "energy_above_hull_meV_per_atom": 30, "magnetic_order": "none"}, "notes_on_the_results": {"notes": ["The plasma frequency is 4.27 eV in the ab plane and 3.39 along c, with a root mean square of 4.00. On their own k-mesh, these sums have 0.46 states per eV and atom at the Fermi level.", "The resistivity times λ is 15.9 × 10⁻¹⁶ Ω m² in the ab plane and 22.4 along c, with a harmonic mean of 17.6."]}, "run_times": {"this_property": ["r²SCAN single point with band energies, 2 runs (6 atoms, 405 k-points): 10 s (bands at 69 k-points) and 13 s (bands at 192 k-points) on 4 vCPUs (AMD EPYC).", "r²SCAN single point with band energies, 3 runs (6 atoms, 405 k-points): from 9 s (bands at 449 k-points) to 11 s (bands at 320 k-points) on 16 vCPUs (AMD EPYC), summing to 29 s.", "BoltzTraP2, band interpolation and Boltzmann transport, 3 runs (6 atoms, 6 bands): from 6 s (69 irreducible k-points) to 7 s (449 irreducible k-points) on 4 vCPUs, summing to 20 s.", "Together these used 11 vCPU-minutes."]}}